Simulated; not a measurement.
{"formula": "Cs2PaOI5", "space_group": "I4mm", "property": "refractive index and optical absorption", "method": {"name": "r²SCAN+rVV10 by independent particles, moved to HSE06's gap, without excitons, local fields, phonons or spin–orbit coupling", "program": "dft", "known_error": "In our tests on 54 crystals with direct gaps over 1.2 eV, it missed the refractive index measured below the gap by 3% on average, while Abbe numbers were about a quarter too high, and absorption near the edge was often only half the measured."}, "notes": ["If p, d or f levels of Pa and I form a band edge, spin–orbit coupling mixes them, which can brighten a weak or forbidden transition, though not one that parity forbids, and can shrink the spread between polarisations. r²SCAN+rVV10 misplaces the f levels of Pa, so the transitions from or to them are unreliable.", "The onsets share the error of HSE06's gap. In our three tests on gaps that end in an empty f level, HSE06 without spin–orbit coupling lay 0 to 1.1 eV above the measured optical gap.", "The remaining notes are on the crystal's structure and ground state.", "Few compounds of Pa have been made, so a missing competing phase is likelier than usual.", "Where empty 5f levels set the gap, that in r²SCAN+rVV10 can be far narrower than a hybrid functional's, and we haven't tested it against measurement.", "With spin–orbit coupling a gap in r²SCAN+rVV10 is usually too narrow, so it needn't be nearer the real one than the gap without."], "caution": "Some of these results are doubtful; see the notes after them.", "structure": {"cell": {"a": 8.48, "c": 11.019}, "sites": [["Cs", "4b", 0, 0.5, 0], ["Pa", "2a", 0, 0, 0.2341], ["O", "2a", 0, 0, 0.0692], ["I", "2a", 0, 0, 0.5058], ["I", "8c", 0.2544, 0.2544, 0.2512]], "relaxed_in": "r²SCAN+rVV10", "starting_structure": "a calculated one from the Alexandria database"}, "values": {"refractive_index_at_long_wavelengths": 1.91, "electronic_permittivity": 3.63, "refractive_index_at_589_nm": 1.97, "refractive_index_at_589_nm_by_polarisation": {"across c": 1.98, "along c": 1.96}, "birefringence_at_long_wavelengths": 0.012, "birefringence_at_589_nm": 0.017, "abbe_number": 17, "onset_of_direct_absorption_at_1_per_μm_eV": 3.52, "onset_above_band_gap_eV": 0.16, "onset_of_direct_absorption_at_10_per_μm_eV": 3.78, "direct_absorption_at_589_nm_per_μm": 0, "efficiency_of_an_ideal_solar_cell_0.5_μm_thick_by_direct_absorption_percent": 1.2}, "ground_state": {"method": "r²SCAN+rVV10", "program": "dft", "energy_above_hull_meV_per_atom": 46, "magnetic_order": "none"}, "notes_on_the_results": {"notes": ["Every transition is moved up by 1.12 eV, which makes the least direct gap 3.37 eV, as in HSE06. That is also its band gap, to within 0.02 eV.", "The transition across r²SCAN+rVV10's least direct gap, at Γ, is forbidden or nearly so: its Kane energy 2|p|²/m is under 0.01 eV. The first transition at that point whose mean Kane energy is 1 eV or more lies 0.53 eV higher.", "Some polarisation reaches 1 per μm at 3.52 eV, and at 3.60 eV all of them do, a spread of 0.09 eV. By axis, it is first reached at 3.52 eV across c and 3.60 eV along c.", "Up to 10 eV, the mean ε₂, smoothed by 0.1 eV, has peaks of 2.3 at 4.2 eV, 3.2 at 5.5 eV and 7.0 at 7.8 eV.", "Spin–orbit coupling, which is left out, narrows the least direct gap by 0.37 eV, and may move the onsets by as much. A solar cell's efficiency could be far from this one."]}, "run_times": {"this_property": ["HSE06 single point with band energies (9 atoms, 3×3×3 k-mesh, bands at 4 k-points): 96 s on 16 vCPUs (Intel Xeon).", "r²SCAN+rVV10 single point with independent-particle optics (9 atoms, 75 k-points, 139 bands, k·p interpolation between the k-points): 91 s on 4 vCPUs (Intel Xeon).", "r²SCAN+rVV10 single point with independent-particle optics (9 atoms, 75 k-points, 1 k-point for the optics, 33 empty bands): 64 s on 4 vCPUs (Intel Xeon).", "Together these used 36 vCPU-minutes."]}}